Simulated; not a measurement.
{"formula": "K2CuInCl6", "space_group": "Fm-3m", "property": "refractive index and optical absorption", "method": {"name": "r²SCAN+rVV10 by independent particles, moved to HSE06's gap, without excitons, local fields, phonons or spin–orbit coupling", "program": "dft"}, "notes": ["The remaining notes are on the crystal's structure and ground state.", "r²SCAN binds monovalent Cu in halides too weakly against divalent Cu and the metal, by 0.3 to 0.5 eV for each Cu atom in our tests against measurement. So it makes the real CuCl, CuBr and CuI unstable, and halides with less Cu too stable.", "r²SCAN+rVV10 puts Cu's and Ag's filled d levels too high, so such a compound's gap is typically 1 to 2 eV too narrow, and can close."], "caution": "Some of these results are doubtful; see the notes after them.", "values": {"refractive_index_at_589_nm": null, "onset_of_direct_absorption_at_1_per_μm_eV": null}, "structure": {"cell": {"a": 9.966}, "sites": [["K", "8c", 0.25, 0.25, 0.25], ["Cu", "4a", 0, 0, 0], ["In", "4b", 0.5, 0.5, 0.5], ["Cl", "24e", 0.2467, 0, 0]], "relaxed_in": "r²SCAN+rVV10", "starting_structure": "a calculated one from the Open Quantum Materials Database"}, "ground_state": {"method": "r²SCAN+rVV10", "program": "dft", "energy_above_hull_meV_per_atom": 36, "magnetic_order": "none"}, "notes_on_the_results": {"notes": ["The unshifted direct gap is under 0.15 eV. The dipoles grow as one over that gap, and a shift doesn't shrink them, so the absorption near the edge can be far too high. So none of the figures in these notes is given as a value.", "Optical spectrum by independent particles, in the DFT code with r²SCAN+rVV10, without excitons, local fields, phonons or spin–orbit coupling. Every transition is moved up by 1.14 eV, which makes the least direct gap 1.26 eV, as in HSE06. That is also its band gap.", "The transition across r²SCAN+rVV10's least direct gap, at Γ, is forbidden or nearly so: its Kane energy 2|p|²/m is under 0.01 eV. The first one at that point whose mean Kane energy is 1 eV or more lies 2.80 eV higher.", "Averaged over polarisations, absorption reaches 1 per μm (10⁴ cm⁻¹) at 1.31 eV, which is 0.05 eV above the band gap of 1.26 eV, and 10 per μm at 3.00 eV. At 589 nm (2.10 eV) it is 4.1 per μm.", "Up to 8 eV, the mean ε₂, smoothed by 0.1 eV, has peaks of 2.6 at 3.5 eV and 1.9 at 5.9 eV.", "With the ions held, the mean permittivity is 3.97 in the static limit, for a long-wave index of 1.99. At 589 nm the refractive index is 2.07. That photon's energy lies above the direct gap, so the index there is the real part of a complex one, and can change fast with the wavelength. The index rises by 0.0134 from 656 to 486 nm, for an Abbe number of 80.1, which doesn't count, since the crystal absorbs at or near those wavelengths.", "Sunlight (AM1.5G) offers 37.1 mA/cm² above the band gap of 1.26 eV, of which a film 500 nm thick on a mirror, with no reflection at its front, absorbs 34.2. With only the radiative loss of a perfect absorber with that gap, the film's efficiency would be 30.3%.", "The shift exceeds the gap that it corrects, so the strength of the absorption near the edge is uncertain."], "on_the_method": {"known_error": "Our tests don't cover a spectrum that fails its checks."}}, "run_times": {"this_property": ["HSE06 single point (10 atoms, 4×4×4 k-mesh): 16 s on 16 vCPUs (Intel Xeon).", "r²SCAN+rVV10 single point with independent-particle optics (10 atoms, 5×5×5 k-mesh, 92 bands, k·p interpolation between the k-points): 29 s on 4 vCPUs (Intel Xeon).", "r²SCAN+rVV10 single point with independent-particle optics (10 atoms, 5×5×5 k-mesh, 1 k-point for the optics, 14 empty bands): 18 s on 4 vCPUs (Intel Xeon).", "Together these used 7.4 vCPU-minutes."]}}